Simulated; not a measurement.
{"formula": "Ca3Al2N4", "space_group": "C2/m", "property": "relaxed structure and formation energy", "method": {"name": "r²SCAN", "program": "dft", "known_error": "On compounds other than oxides and halides in our tests, it missed measured formation enthalpies by 0.06 eV per atom and volumes by 1.6% on average. Its competing phases and elements may have used any of our builds. Put on one zero, their energies agreed within 0.13 meV per atom in nine of ten, but about one magnetic run in fifty ended in another state."}, "notes": ["A learned potential took the relaxation's first steps, and DFT finished it. No distortion of lower symmetry was looked for, except any that an order of spins or orbitals brings, so the crystal may be unstable against one.", "The hull is built from a list of measured and predicted phases of these elements, in the same method. Most of those were relaxed by a learned potential and then loosely by DFT, which in a few left the potential's cell as it was.", "A label such as Ca1 counts that element's sites, in the structure's order.", "The formation energy is relative to fcc Ca, fcc Al and N₂ molecules.", "The gap in r²SCAN is typically 20 to 30% too narrow, by our tests."], "structure": {"cell": {"a": 11.366, "b": 3.36, "c": 8.721, "beta": 130.73}, "sites": [["Ca", "2a", 0, 0, 0], ["Ca", "4i", 0.1724, 0, 0.7893], ["Al", "4i", 0.357, 0, 0.6402], ["N", "4i", 0.2396, 0, 0.3559], ["N", "4i", 0.433, 0, 0.1395]], "relaxed_in": "r²SCAN", "before_relaxation": {"source": "a calculated one from the Alexandria database", "space_group": "C2/m", "cell": {"a": 11.444, "b": 3.384, "c": 8.771, "beta": 130.7}, "sites": [["Ca", "2a", 0, 0, 0], ["Ca", "4i", 0.1724, 0, 0.7894], ["Al", "4i", 0.3574, 0, 0.6403], ["N", "4i", 0.2395, 0, 0.3556], ["N", "4i", 0.4324, 0, 0.1392]]}}, "values": {"formation_energy_eV_per_atom": -1.307, "energy_above_hull_meV_per_atom": 32, "cohesive_energy_eV_per_atom": 4.93, "band_gap_eV": 1.81, "gap_is_direct": true, "least_direct_gap_eV": 1.81, "density_g_per_cm3": 3.03, "volume_Å3_per_atom": 14.02, "magnetic_order": "none", "dimensions_of_bonding": 3, "is_polar": false, "nearest_neighbours_Å": {"Al–N": 1.85, "Ca–N": 2.37}, "neighbours": {"Ca1": "6 N (2 at 2.45 and 4 at 2.47 Å) [CaN₆ octahedron, angles 80 to 100°]", "Ca2": "5 N (2 at 2.37, 1 at 2.51 and 2 at 2.66 Å) [CaN₅ square pyramid]", "Al": "4 N (1 at 1.85, 1 at 1.90 and 2 at 2.02 Å) and 2 Al at 2.64 Å [AlN₄ tetrahedron, angles 95 to 134°]", "N1": "3 Al (1 at 1.90 and 2 at 2.02 Å) and 3 Ca (1 at 2.45 and 2 at 2.66 Å)", "N2": "1 Al at 1.85 Å and 5 Ca (2 at 2.37, 2 at 2.47 and 1 at 2.51 Å)"}, "shortest_distances_of_other_pairs_Å": {"Ca–Al": 2.94, "Ca–Ca": 3.31}, "lowest_mixture_of_other_formulas": [{"formula": "Ca3Al3N5", "space_group": "P-1", "share_of_atoms": 0.611, "formation_energy_eV_per_atom": -1.398, "structure_is_from": "the Materials Project"}, {"formula": "Ca3AlN3", "space_group": "P2_1/c", "share_of_atoms": 0.389, "formation_energy_eV_per_atom": -1.209, "structure_is_from": "the Materials Project"}], "energy_above_that_mixture_meV_per_atom": 18}, "measured": ["Measured on Ca3Al2N4 (monoclinic, first polymorph): density 3.097 g/cm³ (single crystal, calculated from X-ray cell).", "Measured on Ca3Al2N4 (C2/c): volume 13.42 Å³/atom (293 K, diffraction)."], "notes_on_the_results": {"notes": ["Through its 6 N, Ca1 shares edges with 8 Ca and 4 Al, and corners with 4 Ca (Ca–N–Ca 169°) and 2 Al. Through its 5 N, Ca2 shares edges with 7 Ca and 1 Al, and corners with 2 Ca (Ca–N–Ca 169°) and 7 Al. Through its 4 N, Al shares edges with 3 Ca and 2 Al, and corners with 8 Ca and 2 Al (Al–N–Al 113°).", "The crystal lies 32 meV per atom above another structure of this formula, a measured one (COD 4321678) in space group P2_12_12_1. That structure has a formation energy of −1.339 eV per atom and 13.6 Å³ per atom, and is listed with 72 atoms in its primitive cell. On its own mesh of k-points, that structure's gap is 2.8 eV in r²SCAN.", "No moments survive from a start with parallel spins.", "The band gap is direct, at Γ."]}, "run_times": {"relaxation_and_ground_state": ["The learned potential PET-MAD, first guess at the structure, which DFT may not use (9 atoms): 10 s on 4 vCPUs (AMD EPYC).", "r²SCAN single point, 2 runs (9 atoms): 13 s (81 k-points, spin-polarised) and 15 s (375 k-points) on 4 vCPUs (Intel Xeon).", "r²SCAN relaxation (9 atoms, 81 k-points, 4 steps): 6 s on 4 vCPUs (Intel Xeon).", "r²SCAN single point with band energies, 2 runs (9 atoms, 81 k-points): 7 s (bands at 5 k-points) and 11 s (bands at 112 k-points) on 4 vCPUs (Intel Xeon).", "Together these used 4.1 vCPU-minutes."]}}